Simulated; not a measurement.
{"formula": "InBO3", "space_group": "Pnma", "property": "electric field gradients and quadrupole couplings", "method": {"name": "r²SCAN", "program": "dft", "known_error": "In our tests on 74 crystals, 83 quadrupole couplings of various elements lay typically 10% from the measured ones, and within 25% four times in five, though small ones can be far off."}, "notes": ["The gradients are for atoms at rest. Vzz is the tensor's principal value of largest size. A coupling is the size of eQVzz/h, for the isotope's tabulated quadrupole moment Q (Stone, IAEA, INDC(NDS)-0833, 2021). A site's number counts its element's sites in the structure's order.", "Spin–orbit coupling is left out, which can move the gradients at and beside In. In our tests it moved some heavy elements' by next to nothing, and Bi's in Bi₂Se₃ by over half.", "The remaining notes are on the crystal's structure and ground state.", "The gap in r²SCAN is typically 20 to 30% too narrow, by our tests."], "caution": "Some of these results are doubtful; see the notes after them.", "values": {"sites": {"In": {"Vzz_1e21_V_per_m2": 4.95, "asymmetry": 0.81, "Vzz_axis": "at 66° to its shortest bond (to O)", "isotope": "115In", "quadrupole_coupling_size_MHz": 92.4, "highest_NQR_line_MHz": 14.5}, "B": {"Vzz_1e21_V_per_m2": 2.9, "asymmetry": 0.06, "isotope": "11B", "quadrupole_coupling_size_MHz": 2.85, "highest_NQR_line_MHz": 1.42}, "O1": {"Vzz_1e21_V_per_m2": -4.45, "asymmetry": 0.98, "isotope": "17O", "quadrupole_coupling_size_MHz": 2.75, "highest_NQR_line_MHz": 0.731}, "O2": {"Vzz_1e21_V_per_m2": -10.9, "asymmetry": 0.05, "isotope": "17O", "quadrupole_coupling_size_MHz": 6.77, "highest_NQR_line_MHz": 2.03}}}, "structure": {"cell": {"a": 6.068, "b": 7.857, "c": 4.53}, "sites": [["In", "4a", 0, 0, 0], ["B", "4c", 0.1304, 0.25, 0.4903], ["O", "4c", 0.04, 0.25, 0.2134], ["O", "8d", 0.1805, 0.0981, 0.6282]], "relaxed_in": "r²SCAN", "starting_structure": "a calculated one from the Alexandria database"}, "ground_state": {"method": "r²SCAN", "program": "dft", "energy_above_hull_meV_per_atom": 45, "magnetic_order": "none"}, "notes_on_the_results": {"notes": ["By Löwdin's projections, In's p orbital along the axis of Vzz holds 0.34 electrons, and the two across it 0.36 each on average. These counts move charge from anions to cations, so they compare only between sites with like neighbours, and to about 0.03 electron. In our tests an imbalance of under 0.2 electron followed the gradient poorly.", "Where the asymmetry is near 1, Vzz's sign and axis say little.", "The remaining notes are on the crystal's structure and ground state.", "The crystal lies 45 meV per atom above another structure of this formula, a measured one (COD 2010257) in space group R-3c."]}, "run_times": {"this_property": ["r²SCAN single point with electric field gradients (20 atoms, 168 k-points): 18 s on 4 vCPUs (AMD EPYC).", "r²SCAN single point (20 atoms, 168 k-points): 21 s on 4 vCPUs (AMD EPYC).", "Together these used 2.6 vCPU-minutes."]}}